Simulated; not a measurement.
{"formula": "Li2MoO4", "space_group": "R-3", "property": "sound speeds, the Debye temperature, and rough estimates of the thermal conductivity", "method": {"name": "Christoffel's equation for sound, starting from the crystal as relaxed in r²SCAN", "program": "dft", "run_in": "r²SCAN", "by_quantity": ["Debye temperature, longitudinal speed of sound, transverse speed of sound: r²SCAN, from the elastic constants"], "in_general": "The elastic constants, from strained cells in the ground state's own method, give the speeds and the Debye temperature. Cahill's model gives the conductivity of a glass, and Slack's formula a rough one for the crystal, with no scattering calculated and the anharmonicity guessed from Poisson's ratio. In our test on 51 measured crystals, with r²SCAN's elastic constants, Slack's was typically off by a factor of 2.6, either way. The ground state's own program gives the stresses. Our own scripts fit the elastic constants to them, and apply the published formulas."}, "caution": "Some of these results are doubtful; see the notes after them.", "structure": {"cell": {"a": 14.309, "c": 9.535}, "sites": [["Li", "18f", 0.0191, 0.2116, 0.4138], ["Li", "18f", 0.0231, 0.2139, 0.0849], ["Mo", "18f", 0.0194, 0.215, 0.7493], ["O", "18f", 0.0014, 0.3282, 0.7482], ["O", "18f", 0.0876, 0.2138, 0.5952], ["O", "18f", 0.0896, 0.2152, 0.9028], ["O", "18f", 0.0985, 0.2086, 0.2498]], "relaxed_in": "r²SCAN", "starting_structure": "a measured one from the Crystallography Open Database"}, "values": {"longitudinal_sound_speed_of_a_polycrystal_in_km/s": 4.82, "shear_sound_speed_of_a_polycrystal_in_km/s": 2.44, "Debye_mean_of_the_sound_speeds_in_km/s": 2.7, "highest_sound_speed_in_any_direction_in_km/s": 5.51, "lowest_sound_speed_in_any_direction_in_km/s": 2.18, "acoustic_impedance_of_a_polycrystal_in_MRayl": 14.8, "Debye_temperature_from_the_elastic_constants_in_K": 338, "least_lattice_thermal_conductivity_at_300_K_by_Cahill's_model_in_W/(m_K)": 0.86, "lattice_thermal_conductivity_at_300_K_by_Slack's_formula_in_W/(m_K)": 0.5}, "notes_on_the_results": {"notes": ["Sound, from the elastic constants by the DFT code's r²SCAN: in a polycrystal 4.82 km/s lengthwise and 2.44 in shear, from a bulk modulus of 47.0 GPa, a shear modulus of 18.2 GPa and a density of 3.07 g/cm³. Its acoustic impedance is 14.8 MRayl.", "The three waves' speeds in km/s are 4.77, 2.36 and 2.18 along a; 5.51, 2.36 and 2.36 along c. Over all directions they range from 2.18 to 5.51.", "Debye temperature: 338 K, from a mean speed of 2.70 km/s, which is over the single crystal's directions and weights the slowest waves most.", "Cahill's model gives 0.86 W/(m K) at 300 K for the conductivity that its lattice would have as a glass, which is roughly the least that it could have.", "Slack's formula gives 0.5 W/(m K) at 300 K, for 42 atoms in the primitive cell and a Grüneisen parameter of 1.96, which is only guessed from Poisson's ratio, 0.33. No scattering of phonons was calculated. That is under the value for a glass, so one of the two estimates has failed here."]}, "run_times": {"this_calculation": ["r²SCAN relaxation in a fixed cell for the elastic constants, 5 runs (42 atoms, 32 k-points): from 22 s (3 steps) to 69 s (5 steps) on 16 vCPUs, summing to 4.0 min."]}}